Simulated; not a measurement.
{"material": "amorphous Al₃₆La₂₄Si₂₃Hf₁₇ oxide", "family": "amorphous high-κ oxides", "design": {"base": "Al", "second": "La", "second_percent": 24, "third": "Si", "third_percent": 23, "fourth": "Hf", "fourth_percent": 17, "nitrogen": 0}, "nominal_atomic_percent": {"Al": 13.33, "Hf": 6.3, "La": 8.89, "O": 62.96, "Si": 8.52}, "method": "One cell of this glass, which learned potentials quenched from the melt and DFT then relaxed. One cell's values scatter about the glass's. Springs kept the hot anions from pairing. So fast a quench leaves more disorder than a real glass has, and the composition may really crystallise or unmix. VASP then calculated the cells in r²SCAN+rVV10 at one k-point, without spin. A cell counts as relaxed if no force is over 0.15 eV/Å. A learned potential proposes how the ions follow a strain or a field, and directions in which it slides are pinned. That can leave one cell's modulus a fifth too high. The moduli are Voigt's averages, an upper bound. Neighbours are counted within 1.32 times the cation's usual distance to its three nearest anions, and their means are over the cations. The mean bond length averages each kind of bond's median. The formation energy is from the elements' crystals and molecules, whose runs had their own cutoff and k-meshes, with no correction. The electrons' responses are plain r²SCAN's. The spectrum is of independent electrons on a finer mesh, with the empty bands raised by HSE06's shift. Tauc's line is fitted where α is 30,000 to 200,000 per cm, and no gap is given where it ends well below the cells' lowest transitions. The index is at 633 nm, from ε∞ in a finite field, with that spectrum's dispersion.", "check_against_measurements": {"summary": "Against measurements on dense films and bulk glasses of oxides and oxynitrides, this method's mean error, and its root-mean-square error in a change, were: density 1% low and 5% (45 cases); Young's modulus 18% low and 21% (29 cases); index 1% high and 3% (34 cases); dielectric constant κ 3% low and 37% (76 cases); Tauc gap 13% low and 23% (31 cases, and 1 with no value). Over amorphous materials of all sorts, they were 1% high and 2% for 50 bond lengths, and 1% high and 13% for 53 coordination numbers. No formation energy or thermal conductivity was compared.", "properties": {"density": {"bar": "met", "least_change_taken_as_resolved": "12%"}, "Young's modulus": {"bar": "missed, with an error in a change of 21% (23% among films), against a bar of 11% and 64% for predicting no change", "least_change_taken_as_resolved": "26%"}, "refractive index": {"bar": "missed, with an error in a change of 4.1% among films, against a bar of 3.5% and 19% for predicting no change", "least_change_taken_as_resolved": "7%"}, "dielectric constant κ": {"bar": "missed, with an error in a change of 37% (45% among films), against a bar of 15% and 90% for predicting no change", "least_change_taken_as_resolved": "57%"}, "Tauc gap": {"bar": "missed, with an error in a change of 23%, against a bar of 9% and 39% for predicting no change", "least_change_taken_as_resolved": "26%"}, "mean bond length": {"bar": "missed, with an error in a change of 2.7% among films, against a bar of 2% and 22% for predicting no change", "least_change_taken_as_resolved": "4%"}, "mean coordination number": {"bar": "missed, with an error in a change of 13% (15% among films), against a bar of 10% and 69% for predicting no change", "least_change_taken_as_resolved": "17%"}}}, "atoms_in_the_cell": {"Al": 13, "Hf": 6, "La": 9, "O": 61, "Si": 8}, "density_g_per_cm3": 5.028, "youngs_modulus_gpa": 117.924, "mean_coordination": 5.306, "mean_bond_length_angstrom": 2.077, "formation_energy_ev_per_atom": -3.408, "static_dielectric_constant": 12.279, "refractive_index": 1.816, "tauc_gap_ev": 6.027, "bulk_modulus_gpa": 96.575, "shear_modulus_gpa": 45.478, "electronic_dielectric_constant": 3.234, "hse06_gap_between_levels_at_gamma_ev": 5.281, "failures": [], "structure_from_the_learned_potential": {"cubic_cell_side_angstrom": 10.875, "positions_angstrom": {"Al": [[1.785, 7.984, 3.478], [1.356, 3.142, 6.803], [1.454, 8.934, 0.682], [3.816, 4.688, 0.337], [9.246, 3.534, 2.128], [9.267, 9.781, 0.325], [6.905, 2.073, 4.884], [4.02, 7.747, 10.065], [1.383, 6.09, 10.312], [10.15, 1.719, 5.075], [4.079, 6.37, 2.778], [6.443, 6.48, 0.707], [8.987, 3.86, 6.161]], "Hf": [[6.097, 2.839, 0.572], [6.663, 8.086, 3.619], [8.677, 7.004, 6.214], [9.456, 6.661, 0.808], [7.315, 8.776, 9.152], [1.017, 0.684, 9.206]], "La": [[1.648, 10.53, 5.822], [0.464, 4.99, 4.044], [0.254, 0.748, 2.32], [6.415, 5.069, 8.609], [7.732, 1.123, 8.206], [4.32, 10.064, 1.953], [3.531, 2.827, 3.823], [3.106, 6.862, 6.591], [9.492, 3.749, 9.547]], "O": [[7.401, 7.039, 2.019], [10.161, 8.366, 6.385], [5.985, 1.05, 5.997], [8.382, 9.73, 7.619], [4.427, 5.365, 4.159], [10.517, 5.552, 10.376], [6.142, 3.657, 4.884], [0.334, 9.977, 8.076], [8.573, 8.203, 4.346], [9.819, 2.511, 3.437], [10.462, 3.024, 0.853], [7.729, 5.639, 10.677], [10.506, 10.033, 3.858], [6.053, 0.873, 1.066], [3.003, 10.754, 9.07], [9.598, 8.599, 1.844], [9.762, 5.218, 2.257], [9.72, 5.891, 7.675], [1.015, 1.312, 4.511], [4.277, 3.301, 1.552], [10.038, 0.258, 6.168], [1.608, 3.072, 2.454], [1.9, 9.401, 2.37], [1.643, 1.569, 7.481], [8.798, 0.265, 1.561], [1.638, 1.731, 0.107], [2.429, 3.722, 5.536], [10.65, 3.229, 5.975], [5.038, 5.355, 6.688], [5.737, 10.17, 8.72], [0.118, 7.452, 3.707], [9.1, 5.303, 5.198], [4.907, 5.804, 1.334], [6.697, 9.717, 2.349], [2.485, 8.404, 5.028], [1.363, 6.723, 8.579], [4.059, 0.37, 4.234], [3.196, 8.891, 0.22], [8.043, 10.458, 10.056], [7.595, 3.398, 1.648], [5.004, 4.056, 10.093], [8.445, 2.235, 5.628], [10.093, 1.568, 9.023], [5.888, 9.39, 5.018], [8.021, 3.804, 7.593], [4.032, 10.336, 6.683], [4.72, 7.985, 2.901], [1.965, 4.428, 0.227], [1.022, 5.995, 6.146], [0.861, 4.236, 8.13], [6.681, 6.455, 4.987], [2.36, 6.413, 2.915], [8.829, 8.164, 10.377], [0.784, 7.354, 0.566], [7.363, 7.242, 7.735], [5.802, 7.639, 10.33], [7.03, 1.206, 3.422], [0.235, 10.154, 0.109], [3.91, 8.344, 8.388], [7.206, 2.687, 9.787], [3.251, 6.208, 10.249]], "Si": [[0.447, 5.765, 7.651], [5.069, 10.695, 5.431], [1.25, 3.113, 0.868], [7.263, 0.353, 2.091], [9.912, 9.797, 7.096], [9.893, 8.62, 3.464], [4.176, 9.994, 8.303], [5.668, 5.182, 5.198]]}}, "structure_relaxed_by_dft": {"cubic_cell_side_angstrom": 10.854, "positions_angstrom": {"Al": [[1.782, 7.963, 3.46], [1.357, 3.143, 6.802], [1.446, 8.923, 0.668], [3.796, 4.681, 0.34], [9.216, 3.526, 2.13], [9.243, 9.762, 0.321], [6.902, 2.072, 4.868], [4.013, 7.732, 10.05], [1.376, 6.08, 10.301], [10.138, 1.711, 5.07], [4.068, 6.356, 2.767], [6.442, 6.454, 0.707], [8.977, 3.856, 6.152]], "Hf": [[6.066, 2.834, 0.56], [6.658, 8.069, 3.603], [8.655, 6.996, 6.203], [9.444, 6.655, 0.809], [7.292, 8.746, 9.14], [1.022, 0.68, 9.187]], "La": [[1.645, 10.501, 5.8], [0.447, 4.976, 4.038], [0.237, 0.746, 2.304], [6.401, 5.051, 8.592], [7.702, 1.104, 8.175], [4.303, 10.052, 1.953], [3.53, 2.828, 3.844], [3.116, 6.836, 6.563], [9.463, 3.725, 9.551]], "O": [[7.403, 7.026, 2.011], [10.155, 8.347, 6.357], [5.968, 1.06, 5.981], [8.382, 9.689, 7.623], [4.414, 5.374, 4.16], [10.499, 5.532, 10.361], [6.139, 3.653, 4.852], [0.356, 9.95, 8.057], [8.553, 8.203, 4.347], [9.798, 2.512, 3.437], [10.445, 3.015, 0.868], [7.722, 5.619, 10.652], [10.484, 10.031, 3.87], [6.025, 0.869, 1.063], [3.003, 10.737, 9.044], [9.572, 8.603, 1.844], [9.73, 5.207, 2.252], [9.689, 5.889, 7.659], [1.023, 1.319, 4.502], [4.254, 3.293, 1.555], [10.008, 0.268, 6.173], [1.609, 3.08, 2.465], [1.881, 9.391, 2.361], [1.645, 1.568, 7.469], [8.782, 0.275, 1.549], [1.643, 1.716, 0.125], [2.43, 3.736, 5.541], [10.635, 3.225, 5.968], [5.036, 5.334, 6.674], [5.736, 10.153, 8.688], [0.113, 7.44, 3.692], [9.083, 5.296, 5.183], [4.91, 5.782, 1.337], [6.691, 9.689, 2.328], [2.489, 8.377, 5.006], [1.358, 6.718, 8.578], [4.053, 0.362, 4.213], [3.185, 8.886, 0.212], [8.016, 10.437, 10.039], [7.578, 3.373, 1.629], [4.983, 4.056, 10.074], [8.436, 2.233, 5.616], [10.081, 1.567, 9.009], [5.902, 9.376, 5.008], [8.005, 3.799, 7.575], [4.022, 10.303, 6.656], [4.715, 7.966, 2.896], [1.958, 4.415, 0.22], [1.015, 5.993, 6.138], [0.85, 4.231, 8.126], [6.681, 6.445, 4.974], [2.348, 6.392, 2.889], [8.811, 8.148, 10.358], [0.769, 7.344, 0.577], [7.325, 7.222, 7.72], [5.792, 7.614, 10.314], [7.02, 1.194, 3.416], [0.231, 10.134, 0.094], [3.911, 8.32, 8.372], [7.171, 2.67, 9.751], [3.238, 6.205, 10.258]], "Si": [[0.439, 5.765, 7.646], [5.065, 10.674, 5.414], [1.254, 3.107, 0.878], [7.247, 0.351, 2.077], [9.904, 9.77, 7.083], [9.871, 8.617, 3.465], [4.172, 9.971, 8.275], [5.667, 5.173, 5.179]]}}, "run_times": ["melt and quench on the learned potential PET-MAD-S 1.6 (with VASP's single points, to correct its pressure), 6 runs (97 to 100 atoms): 4,135 to 7,070 s each on 4 vCPUs (AMD EPYC, Intel Xeon).", "r²SCAN+rVV10 relaxation in VASP, 6 runs (97 to 100 atoms): 348 to 3,296 s each on 16 vCPUs (AMD EPYC, Intel Xeon).", "r²SCAN response to a field in VASP, 4 runs (97 to 100 atoms): 1,736 to 2,923 s each on 16 vCPUs (AMD EPYC, Intel Xeon).", "r²SCAN+rVV10 force constants in VASP, 4 runs (97 to 100 atoms): 627 to 1,079 s each on 16 vCPUs (AMD EPYC, Intel Xeon).", "r²SCAN+rVV10 elastic constants in VASP, 6 runs (97 to 100 atoms): 883 to 2,195 s each on 16 vCPUs (AMD EPYC, Intel Xeon).", "HSE06 levels in VASP, 4 runs (97 to 100 atoms): 222 to 340 s each on 16 vCPUs (AMD EPYC, Intel Xeon).", "r²SCAN optical spectrum in VASP, 4 runs (97 to 100 atoms): 501 to 1,101 s each on 16 vCPUs (AMD EPYC, Intel Xeon)."]}